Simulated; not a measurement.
{"formula": "Sr3VN3", "space_group": "Cmcm", "property": "spin–orbit splittings at the band edges", "method": {"name": "r²SCAN with spin–orbit coupling", "program": "dft", "known_error": "In our tests on 11 semiconductors with no atom heavier than tellurium, r²SCAN's split-off energies were typically 5% under the measured ones (in Carrier and Wei, arXiv:cond-mat/0403409), while its gaps are usually too narrow, and its spin splittings have had only one test against measurement (Sakano et al., arXiv:1205.3005)."}, "notes": ["The bands, and so the gap, were made self-consistent with spin–orbit coupling, with no atom moved.", "The crystal has an inversion, which with time reversal keeps every level twofold, so no band's spins are split.", "Coordinates of k are in the reciprocal axes of the conventional cell."], "structure": {"cell": {"a": 8.889, "b": 10.87, "c": 5.413}, "sites": [["Sr", "4c", 0, 0.1093, 0.25], ["Sr", "8g", 0.208, 0.384, 0.25], ["V", "4c", 0, 0.7012, 0.25], ["N", "4c", 0, 0.8691, 0.25], ["N", "8g", 0.1833, 0.6292, 0.25]], "relaxed_in": "r²SCAN", "starting_structure": "a calculated one from the Open Quantum Materials Database"}, "values": {"r²SCAN_gap_without_the_coupling_eV": 1.06, "r²SCAN_gap_with_the_coupling_eV": 1.06, "valence_top_at": "zone-boundary point k = (0, 1, 0.5)", "conduction_bottom_at": "Γ", "valence_spin_splitting_meV": 0, "valence_spin_splitting_coefficient_α_eV_Å": 0, "conduction_spin_splitting_meV": 0, "conduction_spin_splitting_coefficient_α_eV_Å": 0}, "ground_state": {"method": "r²SCAN", "program": "dft", "energy_above_hull_meV_per_atom": 65, "magnetic_order": "none"}, "notes_on_the_results": {"notes": ["Without the coupling, neither edge is a threefold level that lies clear of the other bands, so no split-off energy is given.", "The remaining notes are on the crystal's structure and ground state.", "At its size, the gap in r²SCAN is typically 20 to 40% too narrow, by our tests, and can be under half the real one."]}, "run_times": {"this_property": ["r²SCAN+SOC single point with band energies (14 atoms, 48 k-points, with a search for the band edges over many further k-points): 12 s on 16 vCPUs (AMD EPYC)."]}}